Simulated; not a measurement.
{"formula": "PdAu15", "space_group": "P-6m2", "property": "Bader charges", "method": {"name": "r²SCAN, with Bader's analysis of the density", "program": "our DFT code", "known_error": "In our tests on over 100 crystals, our DFT code's and VASP's mean charges of an element differed by 0.01 e in the median, and by about 0.3 e at most, in perchlorates, where our DFT code's match a calculation with all the electrons."}, "notes": ["A Bader charge is not an oxidation state: in a salt it's usually smaller, and in an alloy it also counts how the atoms share the space.", "Our own script averages the atoms' charges, and gives any maximum of the density on a bond between two like atoms of a non-metal or metalloid to those atoms.", "Electrons between the atoms, as in an electride, count as an atom's unless the density has a maximum there.", "The values leave out spin–orbit coupling."], "values": {"mean_charges_e": {"Pd": 0.07, "Au": 0.0}, "mean_basin_volumes_Å3": {"Pd": 15.6, "Au": 17.5}}, "structure": {"cell": {"a": 5.758, "c": 9.695}, "sites": [["Pd", "1a", 0, 0, 0], ["Au", "1b", 0, 0, 0.5], ["Au", "2h", "1/3", "2/3", 0.2499], ["Au", "3j", 0.4997, 0.5003, 0], ["Au", "3k", 0.5004, 0.4996, 0.5], ["Au", "6n", 0.8342, 0.1658, 0.247]], "relaxed_in": "r²SCAN", "starting_structure": "a calculated one from the Alexandria database"}, "ground_state": {"method": "r²SCAN", "program": "our DFT code", "energy_above_hull_meV_per_atom": 9, "magnetic_order": "none"}, "run_times": {"this_property": ["Our DFT code, r²SCAN single point with Bader charges (16 atoms, 1,008 k-points): 27 s on 16 vCPUs (AMD EPYC)."]}}